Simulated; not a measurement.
{"formula": "C22H10Br2F4", "space_group": "P-1", "property": "relaxed structure and formation energy", "method": {"name": "r²SCAN+rVV10", "program": "dft", "known_error": "On molecular and organic crystals with hydrogen in our tests, none with a Hubbard U, it put 14 formation energies 0.1 eV per atom below their measured enthalpies, and made volumes 5% too small, on average. Its competing phases and elements may have used any of our builds. Put on one zero, their energies agreed within 0.13 meV per atom in nine of ten, but about one magnetic run in fifty ended in another state."}, "notes": ["A learned potential took the relaxation's first steps, and DFT finished it. No distortion of lower symmetry was looked for, except any that an order of spins or orbitals brings, so the crystal may be unstable against one.", "The hull is built from a list of measured and predicted phases of these elements, in the same method. Most of those were relaxed by a learned potential and then loosely by DFT, which in a few left the potential's cell as it was.", "The formation energy leaves out zero-point energy, which matters with so much hydrogen.", "The cohesive energy is relative to free atoms, and not to free molecules.", "An organic compound can lie far above the hull and still keep, since its bonds change only over high barriers.", "The groups are judged by their atoms' distances, and leave out bonds to metals.", "A label such as C1 counts that element's sites, in the structure's order.", "Our list of phases has no other structure of this formula, so none was compared.", "In a crystal of molecules, the gap in r²SCAN+rVV10 was typically 35 to 45% narrower than by G₀W₀ in our tests."], "values": {"formation_energy_eV_per_atom": -0.174, "energy_above_hull_meV_per_atom": 241, "cohesive_energy_eV_per_atom": 5.42, "band_gap_eV": 2.63, "gap_is_direct": true, "least_direct_gap_eV": 2.63, "density_g_per_cm3": 2.01, "volume_Å3_per_atom": 11.1, "magnetic_order": "none", "covalent_groups_of_non_metals_per_formula_unit": {"C6Br2F4": 1, "C16H10": 1}, "dimensions_of_bonding": 0, "is_polar": false, "nearest_neighbours_Å": {"C–H": 1.08, "C–F": 1.33, "C–C": 1.36, "C–Br": 1.87}, "neighbours": {"C1": "2 C at 1.39 Å (119° apart) and 1 Br at 1.87 Å", "C2 and C3": "1 F at 1.33 Å and 2 C at 1.39 Å", "C4, C5, C6, C8 and C11": "1 H at 1.08 to 1.09 Å and 2 C at 1.36 to 1.43 Å (C–C–C 121°)", "C7, C9 and C10": "3 C at 1.40 to 1.43 Å", "H1, H2, H3, H4 and H5": "1 C at 1.08 to 1.09 Å", "Br": "1 C at 1.87 Å", "F1 and F2": "1 C at 1.33 Å"}, "lowest_mixture_of_other_formulas": [{"formula": "C", "share_of_atoms": 0.553}, {"formula": "HF", "space_group": "Cmc2_1", "share_of_atoms": 0.21, "formation_energy_eV_per_atom": -1.678, "structure_is_from": "our own calculations"}, {"formula": "CH4", "space_group": "I-43m", "share_of_atoms": 0.132, "formation_energy_eV_per_atom": -0.258, "structure_is_from": "the Materials Project"}, {"formula": "HBr", "space_group": "Cmc2_1", "share_of_atoms": 0.105, "formation_energy_eV_per_atom": -0.264, "structure_is_from": "the Materials Project"}], "energy_above_that_mixture_meV_per_atom": 241}, "measured": ["Measured at 150 K: a = 7.046 Å, b = 8.334 Å, c = 8.623 Å, α = 116.29°, β = 90.15° and γ = 102.72° (Pang et al., Crystal Growth & Design, 2015; COD 4513635). The relaxed volume is 4.2% smaller. In the measured cell, the relaxed fractional coordinates put every atom but H within 0.07 Å of its measured place, and every H within 0.21 Å. A measured place of H is often rough, above all where it was found with X-rays, which hardly see H and put it too near the atom that it is bonded to.", "Measured: volume 11.58 Å³/atom (150 K, diffraction)."], "structure": {"cell": {"a": 6.872, "b": 8.193, "c": 8.595, "alpha": 116.29, "beta": 89.99, "gamma": 102.22}, "sites": [["C", "2i", 0.0006, 0.4173, 0.1119], ["C", "2i", 0.071, 0.6911, 0.0632], ["C", "2i", 0.0721, 0.6093, 0.174], ["C", "2i", 0.3046, 0.1921, 0.5656], ["C", "2i", 0.3208, 0.1217, 0.6841], ["C", "2i", 0.3659, 0.3832, 0.6175], ["C", "2i", 0.3968, 0.2422, 0.8583], ["C", "2i", 0.4106, 0.1754, 0.9847], ["C", "2i", 0.4468, 0.5086, 0.7894], ["C", "2i", 0.4614, 0.4379, 0.9121], ["C", "2i", 0.4862, 0.2944, 0.153], ["H", "2i", 0.2433, 0.0967, 0.4318], ["H", "2i", 0.2745, 0.9723, 0.6426], ["H", "2i", 0.3494, 0.4378, 0.5254], ["H", "2i", 0.3569, 0.0268, 0.9439], ["H", "2i", 0.4949, 0.2412, 0.2476], ["Br", "2i", 0.0055, 0.6915, 0.7372], ["F", "2i", 0.1395, 0.8758, 0.1278], ["F", "2i", 0.1439, 0.718, 0.3407]], "relaxed_in": "r²SCAN+rVV10", "before_relaxation": {"source": "a measured one from the Crystallography Open Database", "space_group": "P-1", "cell": {"a": 7.046, "b": 8.334, "c": 8.623, "alpha": 116.29, "beta": 90.15, "gamma": 102.72}, "sites": [["C", "2i", 0.0021, 0.417, 0.1096], ["C", "2i", 0.069, 0.6872, 0.0647], ["C", "2i", 0.0711, 0.606, 0.1724], ["C", "2i", 0.3019, 0.1974, 0.5681], ["C", "2i", 0.3192, 0.1282, 0.6846], ["C", "2i", 0.3629, 0.385, 0.6203], ["C", "2i", 0.3965, 0.2469, 0.8595], ["C", "2i", 0.4126, 0.1811, 0.9848], ["C", "2i", 0.4439, 0.5083, 0.7899], ["C", "2i", 0.46, 0.4394, 0.9127], ["C", "2i", 0.4894, 0.2967, 0.1512], ["H", "2i", 0.2477, 0.1156, 0.4511], ["H", "2i", 0.2784, 0.9988, 0.6465], ["H", "2i", 0.3491, 0.4304, 0.5385], ["H", "2i", 0.3682, 0.0526, 0.9502], ["H", "2i", 0.4994, 0.2477, 0.2307], ["Br", "2i", 0.004, 0.6915, 0.7418], ["F", "2i", 0.1392, 0.87, 0.1303], ["F", "2i", 0.1424, 0.7123, 0.3392]]}}, "notes_on_the_results": {"notes": ["The strongest bonds, judged by their lengths, form separate C₁₆H₁₀ and C₆Br₂F₄ groups, and the shortest contact between those is H–H at 2.24 Å. That joins two of one kind of part, and not parts of different kinds. Between atoms other than H it is C–F at 3.28 Å.", "The formation energy is relative to graphite, H₂ molecules, solid Br₂ and F₂ molecules.", "No moments survive from a start with parallel spins.", "The band gap is direct, at the zone-boundary point k = (0.5, −0.5, 0). Here k is in the reciprocal axes of the conventional cell."]}, "run_times": {"relaxation_and_ground_state": ["The learned potential PET-MAD, first guess at the structure, which DFT may not use (38 atoms): 36 s on 4 vCPUs (AMD EPYC).", "r²SCAN+rVV10 single point (38 atoms, 3×3×3 k-mesh, spin-polarised): 13 s on 16 vCPUs (AMD EPYC).", "r²SCAN+rVV10 relaxation, 3 runs (38 atoms): from 7 s (24 k-points, 2 steps) to 24 s (3×3×3 k-mesh, 12 steps) on 16 vCPUs (AMD EPYC), summing to 53 s.", "r²SCAN+rVV10 single point with band energies, 2 runs (38 atoms, 24 k-points): 13 s (bands at 48 k-points) and 21 s (bands at 107 k-points) on 16 vCPUs (AMD EPYC).", "Together these used 29 vCPU-minutes."]}}